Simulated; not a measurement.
{"formula": "CsK2Sb", "space_group": "Fm-3m", "property": "self-trapping of a carrier as a small polaron", "of": {"carrier": "hole"}, "method": {"name": "r²SCAN+rVV10 supercell at one k-point, searched from several distortions in PBEsol, with the carrier's self-interaction avoided by taking its energy from an orbital of the distorted, neutral cell and its forces from a run with a twentieth of it", "program": "VASP 6.6.1, with our DFT code for the permittivities", "known_error": "In 34 cases in oxides and halides, of which only three were free holes, it agreed with measurement on whether a carrier traps itself."}, "notes": ["A starting distortion around a single atom was calculated for Sb and K, and for no other element.", "The values leave out spin–orbit coupling.", "The remaining notes are on the crystal's structure and ground state.", "The gap in r²SCAN+rVV10 is typically 20 to 30% too narrow, by our tests.", "With spin–orbit coupling a gap in r²SCAN+rVV10 is usually too narrow, so it needn't be nearer the real one than the gap without."], "values": {"trapping_energy_eV": 0.0}, "structure": {"cell": {"a": 8.547}, "sites": [["Cs", "4a", 0, 0, 0], ["K", "8c", 0.25, 0.25, 0.25], ["Sb", "4b", 0.5, 0.5, 0.5]], "relaxed_in": "r²SCAN+rVV10", "starting_structure": "a calculated one from the Materials Project"}, "ground_state": {"method": "r²SCAN+rVV10", "program": "our DFT code", "energy_above_hull_meV_per_atom": 0, "magnetic_order": "none"}, "notes_on_the_results": {"notes": ["The supercell has 48 atoms, and its images lie 12.1 Å apart. In that cell, at one mean-value k-point, away from Γ, VASP relaxed two starting distortions with PBEsol, in which none bound the hole, and then the likeliest of them with r²SCAN+rVV10. In r²SCAN+rVV10, at that k-point, the undistorted cell's highest filled orbital is 75% on Sb and 21% on K, counting only what lies within spheres about the atoms.", "No self-trapped hole was found. From the likeliest starting structure it spread too far to count as localised in both functionals, even when the forces that it exerts on the atoms were artificially increased. So the trapping energy is given as 0. A large polaron, wider than the cell, isn't ruled out."]}, "run_times": {"this_property": ["Our DFT code, r²SCAN single point, 2 runs (4 atoms): 3 s (4×4×4 k-mesh) and 3 s (6×6×6 k-mesh) on 4 vCPUs (AMD EPYC).", "Our DFT code, r²SCAN single point with band energies, 2 runs (4 atoms, 4×4×4 k-mesh): 3 s (bands at 11 k-points) and 4 s (bands at 32 k-points) on 4 vCPUs (AMD EPYC).", "Our DFT code, r²SCAN DFPT Γ-point phonons, permittivity and Born charges with their ground state (4 atoms, 5×5×5 k-mesh, further k-points of its own for the field's response): 35 s on 4 vCPUs (AMD EPYC).", "pydefect, finite-size charge corrections, 2 runs: 2 s each on 4 vCPUs (Intel Xeon)."]}}